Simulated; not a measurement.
{"formula": "LaMnC2", "space_group": "Cc", "property": "orbital make-up of the electronic states", "method": {"name": "r²SCAN, with Löwdin's projections of the states", "program": "our DFT code", "known_error": "In our tests on 61 crystals, our DFT code and VASP agreed within 0.05 eV on a centre and 1 point on a share nine times in ten, but another choice of orbitals often changes a share by 10 to 60% of itself, and typically moves a centre by 0.1 eV, or by 0.3 for an early metal's d and 0.7 for a metal's p."}, "notes": ["Our DFT code projects the states on free atoms' orbitals, made orthogonal by Löwdin's method, and our own script averages over energy, so counts and shares are approximate.", "A shell's centre is the mean energy of the middle 80% of its filled states, over all its element's atoms, and its marks are the means around their 10% and 90% points. Its count includes its share of the bonds, so a formally empty shell has one too.", "Energies are from the Fermi level, and states are counted down to −12 eV, or −17 for La 5d and C 2p. A shell may have gaps between its marks, so its centre is a mean and needn't be a level. Weight in a distant band can pull a mark far out, and the centre too.", "Densities of states are of both spins, and are converged to about 5%, except beside narrow peaks and in dips. Those at the Fermi level are averaged over about 0.1 eV, so beside a steep edge they take in its tail.", "The rest of the states lies in shells that aren't named, such as most elements' outer s, or in no orbital, as between the atoms. Most metals' empty p shells aren't projected on, so their neighbours' counts and shares take in part of that weight.", "The d shell of La is wide enough to take in part of the neighbours' states, so its weight in the filled states and at the Fermi level can be too high.", "The f shell of La is empty in the free atom, so its count is mixed in from other states, and its weight in the filled states and at the Fermi level depends much on the projection.", "The remaining notes are on the crystal's structure and ground state.", "r²SCAN can give a metal moments that are too large, or that the real one lacks, and can choose the wrong order."], "values": {"filled_shells": {"La 5d": {"electrons_per_atom": 2.0, "centre_eV": -3.39, "lower_mark_eV": -9.1, "upper_mark_eV": -0.7}, "La 4f": {"electrons_per_atom": 0.2, "centre_eV": -2.15, "lower_mark_eV": -6.0, "upper_mark_eV": -0.4}, "Mn 3d": {"electrons_per_atom": 5.5, "centre_eV": -2.81, "lower_mark_eV": -5.4, "upper_mark_eV": -1.1}, "C 2p": {"electrons_per_atom": 3.2, "centre_eV": -4.68, "lower_mark_eV": -9.4, "upper_mark_eV": -1.5}}, "states_at_the_fermi_level_per_eV_per_atom": 0.34, "mean_states_per_eV_per_atom_in_ranges_from_the_fermi_level": {"−1.5 to 0 eV": 0.38, "−0.3 to 0 eV": 0.28, "0 to 0.3 eV": 0.25, "0 to 1.5 eV": 0.56}, "shares_at_the_fermi_level_percent": {"La 5d": 36, "Mn 3d": 30, "C 2p": 19, "La 4f": 5, "the rest": 10}, "states_at_the_fermi_level_per_eV_per_atom_of_its_element": {"La 5d": 0.49, "La 4f": 0.063, "Mn 3d": 0.41, "C 2p": 0.13}}, "structure": {"cell": {"a": 5.571, "b": 5.577, "c": 7.612, "beta": 101.42}, "sites": [["La", "4a", 0, 0.0657, 0], ["Mn", "4a", 0.0485, 0.4339, 0.701], ["C", "4a", 0.3204, 0.1868, 0.7819], ["C", "4a", 0.4682, 0.0814, 0.9329]], "relaxed_in": "r²SCAN", "starting_structure": "a calculated one from the Open Quantum Materials Database"}, "ground_state": {"method": "r²SCAN", "program": "our DFT code", "energy_above_hull_meV_per_atom": 13, "magnetic_order": "ferromagnetic"}, "notes_on_the_results": {"notes": ["Within 1.5 eV of the Fermi level the density of states, per eV and atom and averaged over about 0.1 eV, is highest (0.96) at +0.90 eV. Within 1.5 eV of the Fermi level it is lowest (0.17) at +0.35 eV.", "The remaining notes are on the crystal's structure and ground state.", "Another structure of this formula, one built by analogy with a form of LaNiC₂, in space group Amm2, lies 9 meV per atom below the crystal."]}, "run_times": {"this_property": ["Our DFT code, r²SCAN single point with density of states (8 atoms, 405 k-points, 2,601-point k-mesh for the density of states, spin-polarised): 2.1 min on 16 vCPUs (Intel Xeon)."]}}